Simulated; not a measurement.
{"formula": "Eu2Mg(BO3)2", "space_group": "C2/m", "property": "magnetic ordering temperature, exchange couplings and magnons", "method": {"name": "r²SCAN+U (U = 5.4 eV on Eu) linear response, with a classical Monte Carlo", "program": "The DFT code and UppASD 6.0.2", "known_error": "It gave 0.5 to 2.9 times the measured one, and came within a quarter for none."}, "notes": ["The spins are turned slightly, with all the electrons free to relax, and the energy is mapped on E = −Σ J e·e over pairs of unit vectors, so a positive J favours parallel spins.", "The Curie–Weiss temperature is much rougher than an ordering temperature, and can have the wrong sign where couplings compete.", "A coupling's neighbours are the number of such pairs that an atom of its first site has, on average.", "With the same couplings, quantum spins S would have mean-field and Curie–Weiss temperatures (S + 1)/S times as large as these classical ones.", "The model leaves out the spins' dipolar energy, which matters where they order at a few kelvin.", "With a U the couplings and magnons may still be too strong. Classical spins order too low, which can hide that in the temperature.", "The remaining notes are on the crystal's structure and ground state.", "r²SCAN can make the volume of a compound of divalent Eu 5% too small.", "r²SCAN puts europium's filled 4f states too high, so the real gap may be much wider than r²SCAN's.", "r²SCAN can choose the wrong magnetic order, or give one to a crystal that really has none."], "caution": "The crystal's structure or ground state is in some doubt; see the notes after the results.", "structure": {"cell": {"a": 9.037, "b": 5.139, "c": 6.088, "beta": 118.91}, "sites": [["Eu", "4i", 0.2082, 0, 0.6798], ["Mg", "2a", 0, 0, 0], ["B", "4i", 0.4368, 0, 0.2342], ["O", "4i", 0.2676, 0, 0.1612], ["O", "8j", 0.0243, 0.2686, 0.2689]], "relaxed_in": "r²SCAN", "starting_structure": "a calculated one, made by putting other elements into a structure from the Materials Project or the Crystallography Open Database and relaxing it with the learned potential PET-OMat"}, "values": {"curie_temperature_K": 16, "mean_field_temperature_K": 28, "curie_weiss_temperature_K": 28, "model_keeps_the_order": true, "magnon_bandwidth_meV": 3.6, "spin_wave_stiffness_meV_Å2": 3.9, "exchange_stiffness_pJ_per_m": 0.18, "mean_spins_with_what_they_induce_μB": {"Eu": 7.0}, "chief_couplings": [{"pair": "Eu–Eu", "distance_Å": 3.31, "neighbours": 1, "J_meV": 3.43}, {"pair": "Eu–Eu", "distance_Å": 3.68, "neighbours": 2, "J_meV": 1.21}, {"pair": "Eu–Eu", "distance_Å": 4.42, "neighbours": 2, "J_meV": 0.06}, {"pair": "Eu–Eu", "distance_Å": 5.14, "neighbours": 2, "J_meV": 0.07}, {"pair": "Eu–Eu", "distance_Å": 5.2, "neighbours": 4, "J_meV": 0.14}, {"pair": "Eu–Eu", "distance_Å": 6.12, "neighbours": 4, "J_meV": 0.09}, {"pair": "Eu–Eu", "distance_Å": 6.12, "neighbours": 2, "J_meV": 0.01}]}, "ground_state": {"method": "r²SCAN", "program": "dft", "energy_above_hull_meV_per_atom": 0, "magnetic_order": "ferromagnetic"}, "notes_on_the_results": {"notes": ["Europium's couplings are weak, so they can be sensitive to the PAW data, to the U, and to the orbitals on which that acts, which here are orthogonalised pseudo-atomic ones.", "In this calculation it is an insulator.", "All of one atom's couplings add up to: Eu +7.22 meV. The model fades them out between 7 and 14 Å, and each sum is of the faded ones, though the chief couplings are given whole.", "In the model this order is stable against every small turn, so no spiral, canting or other order lies lower.", "The magnons are from linear spin-wave theory without anisotropy. Their stiffness is the geometric mean of three principal values that run from 2.5 to 6.2 meV Å².", "The response is on a k-mesh of 144 points, with a smearing of 0.05 eV.", "The remaining notes are on the crystal's structure and ground state.", "Learned potentials relaxed some other structures of this formula and put them higher, and DFT didn't calculate them, so one may still be lower.", "Going by its formulas, the lowest mixture of competing phases holds more trivalent Eu than the crystal does. r²SCAN binds that ion too weakly, and so puts the crystal too low against that mixture."]}, "run_times": {"this_property": ["r²SCAN+U single point (11 atoms, 120 k-points, spin-polarised, light settings): 26 s on 4 vCPUs (Intel Xeon).", "r²SCAN+U single point with exchange couplings (11 atoms, 144 k-points, spin-polarised): 8.8 min on 4 vCPUs (Intel Xeon).", "UppASD, classical Heisenberg Monte Carlo temperature scan with the model's ground state and spin waves (2 spins and 198 couplings per cell, supercells of some thousands of spins): 86 s on 2 vCPUs (Intel Xeon).", "Together these used 40 vCPU-minutes."]}}